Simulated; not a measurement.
{"formula": "NaPbF3", "space_group": "R3c", "property": "Bader charges", "method": {"name": "r²SCAN, with Bader's analysis of the density", "program": "our DFT code", "known_error": "In our tests on over 100 crystals, our DFT code's and VASP's mean charges of an element differed by 0.01 e in the median, and by about 0.3 e at most, in perchlorates, where our DFT code's match a calculation with all the electrons."}, "notes": ["A Bader charge is not an oxidation state: in a salt it's usually smaller, and in an alloy it also counts how the atoms share the space.", "Our own script averages the atoms' charges, and gives any maximum of the density on a bond between two like atoms of a non-metal or metalloid to those atoms.", "The values leave out spin–orbit coupling.", "The remaining notes are on the crystal's structure and ground state.", "Without spin–orbit coupling, the gap in r²SCAN of a halide of Tl or Pb is typically about 10% too narrow.", "With spin–orbit coupling a gap in r²SCAN is usually too narrow, so it needn't be nearer the real one than the gap without."], "structure": {"cell": {"a": 6.106, "c": 14.682}, "sites": [["Na", "6a", 0, 0, 0], ["Pb", "6a", 0, 0, 0.2235], ["F", "18b", 0.0455, 0.2927, 0.1087]], "relaxed_in": "r²SCAN", "starting_structure": "a calculated one, made by putting other elements into a structure from the Materials Project or the Crystallography Open Database and relaxing it with the learned potential PET-OMat"}, "values": {"mean_charges_e": {"Na": 0.9, "Pb": 1.57, "F": -0.82}, "mean_basin_volumes_Å3": {"Na": 7.9, "Pb": 23.3, "F": 15.9}}, "ground_state": {"method": "r²SCAN", "program": "our DFT code", "energy_above_hull_meV_per_atom": 19, "magnetic_order": "none"}, "run_times": {"this_property": ["Our DFT code, r²SCAN single point with Bader charges (10 atoms, 6×6×6 k-mesh): 18 s on 4 vCPUs (Intel Xeon)."]}}